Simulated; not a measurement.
{"formula": "Ba2BN2F", "space_group": "Pnma", "property": "point defect", "of": {"defect": "C on N's site", "site": ["N", "4c", 0.3111, 0.25, 0.7397]}, "method": {"name": "DD-RSH-CAM supercell at one k-point, with the atoms held where r²SCAN left them after a search in PBEsol, and corrected for its size", "program": "VASP 6.6.1, with our DFT code for the band gap and the permittivities, and pydefect 0.10.1 for the correction", "known_error": "Four deep acceptors' levels were 0.4 to 1.2 eV deeper than measured."}, "notes": ["Charges from +1 to −1 were calculated, in a supercell of 72 atoms whose images lie 10.5 Å apart. There, at one mean-value k-point, away from Γ, VASP relaxed eleven defect structures with PBEsol, and then, with r²SCAN, the best at each charge that the defect held. A relaxation stops, often at its first step in the second functional, once it is predicted to gain under 4 meV more in the first or 8 meV in the second, and that gain is counted. One that runs out of steps may have up to 50 meV left. The size correction (after Kumagai and Oba) uses a static permittivity of 12.8 to 13.0 by axis. Of two sites it is on the one that is lowest at a charge of −1, by 0.10 eV in PBEsol. Its other charges were started only there, and on another site its levels may differ.", "VASP then ran DD-RSH-CAM on four of the defect's structures and on the perfect cell, with the atoms held. Those are the states that were stable in r²SCAN or might become so, and the hybrid hasn't tested any other charge. The valence-band top is the perfect cell's highest level, moved by r²SCAN's step from its k-point to the true top, and the gap of 4.8 eV is DD-RSH-CAM's by our DFT code. DD-RSH-CAM's share of exact exchange falls from 100% at short range to 28% at long range, which is the inverse of the crystal's electronic permittivity, and is half way between at 0.4 Å.", "Each charge's spin was chosen at a k-point that splits degenerate levels, and in PBEsol unless another came close there, so a higher one may be the true one. Only the nearest neighbours are listed, so longer bonds may be left out.", "In our tests on seven alkali halides, DD-RSH-CAM's gap was within 0.45 eV of the measured one in five, and 0.8 and 1.3 eV too wide in the two fluorides. So this gap may be too wide, and levels may lie nearer one edge or both than is given.", "The remaining notes are on the crystal's structure and ground state.", "The gap in r²SCAN is typically 20 to 30% too narrow, by our tests."], "caution": "Some of these results are doubtful; see the notes after them.", "structure": {"cell": {"a": 10.607, "b": 4.192, "c": 10.536}, "sites": [["Ba", "4c", 0.0287, 0.25, 0.1654], ["Ba", "4c", 0.1777, 0.25, 0.5144], ["B", "4c", 0.2226, 0.25, 0.8299], ["N", "4c", 0.1422, 0.25, 0.9293], ["N", "4c", 0.3111, 0.25, 0.7397], ["F", "4c", 0.4495, 0.25, 0.0949]], "relaxed_in": "r²SCAN", "starting_structure": "a guess, made by putting other elements into another crystal's structure, and relaxing or resizing it with learned potentials"}, "values": {"host_band_gap_eV": 4.84, "stable_charges": [1, 0, -1], "transition_levels": [{"charges": "+1/0", "above_valence_band_eV": 1.57, "below_conduction_band_eV": 3.27}, {"charges": "0/-1", "above_valence_band_eV": 2.37, "below_conduction_band_eV": 2.47}]}, "ground_state": {"method": "r²SCAN", "program": "our DFT code", "energy_above_hull_meV_per_atom": 0, "magnetic_order": "none"}, "notes_on_the_results": {"notes": ["As the Fermi level rises through the gap, the defect's charge goes from +1 to 0, then −1. (+1/0) lies 1.57 eV above the valence-band top and 3.27 eV below the conduction-band bottom. (0/−1) lies 2.37 eV above the valence-band top and 2.47 eV below the conduction-band bottom.", "Counting from the valence-band top, the study from r²SCAN's energies, in HSE06's gap of 3.7 eV, has (+1/0) unsettled at 0.64 eV; (0/−1) at 1.67 eV. That puts (0/−1) 2.02 eV below HSE06's conduction-band bottom. That study's energy at a charge of 0 isn't plain r²SCAN's, whose self-interaction tends to spread a carrier. The trapped hole's energy is taken from its orbital, as calculated in the same structure without that carrier.", "At a charge of −1, it has 1 B at 1.42 Å, where N had 1 B at 1.34 Å. At a charge of 0, with one unpaired electron and 84% of the atoms' spin on one C and one N, it has 1 B at 1.44 Å, where N had 1 B at 1.34 Å. At a charge of +1, with two unpaired electrons and 84% of the atoms' spin on one C and one N, it has 1 B at 1.46 Å, where N had 1 B at 1.34 Å.", "At a charge of +1, DD-RSH-CAM leaves a force of 1.3 eV/Å, net of any in the perfect cell, on an atom, so that state might gain up to some tenths of an eV by relaxing. With self-interaction taken out, the study in r²SCAN traps a hole 1.67 eV from the valence-band top, at a charge of 0. Methods can differ by half an eV or more on such a carrier, even on one structure."]}, "run_times": {"this_property": ["Our DFT code, r²SCAN DFPT permittivity and Born charges with their ground state (24 atoms, 32 k-points, further k-points of its own for the field's response): 25 s on 16 vCPUs (AMD EPYC).", "Our DFT code, RPA@r²SCAN dielectric matrix at one q-point with its ground state (24 atoms, 2 k-points, 1,954 empty bands, 150 eV screening cutoff): 1.8 min on 16 vCPUs (Intel Xeon).", "Our DFT code, DD-RSH-CAM single point (24 atoms, 32 k-points): 2.0 min on 32 vCPUs (Intel Xeon).", "Our DFT code, DD-RSH-CAM's screened stand-in single point with band energies (24 atoms, 32 k-points, bands at 1 k-point): 3.0 min on 32 vCPUs (Intel Xeon).", "Our DFT code, r²SCAN single point (24 atoms, 24 k-points): 17 s on 4 vCPUs (AMD EPYC).", "Our DFT code, HSE06 single point with band energies (24 atoms, 32 k-points, bands at 1 k-point): 1.7 min on 32 vCPUs (AMD EPYC).", "Our DFT code, r²SCAN single point with band energies (24 atoms, 63 k-points, bands at 4 k-points): 26 s on 4 vCPUs (AMD EPYC).", "Our DFT code, r²SCAN DFPT Γ-point phonons, permittivity and Born charges with their ground state (24 atoms, 32 k-points, further k-points of its own for the field's response): 66 s on 16 vCPUs (AMD EPYC).", "pydefect, finite-size charge corrections, 17 runs: 2 to 4 s each on 4 vCPUs (AMD EPYC), summing to 43 s.", "Its runs, timed or not, include those on the perfect crystal, and the semilocal search for the defect's structures."]}}